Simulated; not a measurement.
{"formula": "InSe", "space_group": "R3m", "property": "a dopant's or impurity's charge states, levels and formation energy", "of": {"defect": "interstitial Co"}, "series": ["Guests between the atoms in InSe (R3m)", "Co between the atoms in different crystals"], "results": {"r²SCAN+rVV10": {"method": {"name": "r²SCAN+rVV10 supercell at one k-point, searched from several starting structures in PBEsol, corrected for its size, and set against HSE06's band edges, with the energies of the states that are stable or nearly so from a larger supercell of 128 atoms", "program": "VASP 6.6.1 for the supercells and the alignment of the band edges, and our DFT code for the host's permittivities, gap in HSE06 and competing phases, with our own scripts for the search, the relaxations and the size correction", "known_error": "As it's run here, against 10 measured levels of interstitials (all in Si or Ge), this method was 0.08 eV off on average, or 7% of the gap (18% at worst), where guessing mid-gap is 27% off. Any that it didn't find in the gap (2) count as at its edge. That passed our mark. The tests of the method as it's run here weren't blind: the calculation, and our rules for which values count, were refined after results on those cases had been seen, though nothing was fitted to them. Formation energies were checked only for 8 interstitial 3d metals in Si, and were 0.43 eV (16%) from measured ones on average, and mostly too low.", "formation_energies": "They are VASP's, all lowered by 0.05 eV, which is our DFT code's difference from it on single points at a charge of +1, each with its own elements. That is because VASP's PAW files here are lighter."}, "values": {"host_band_gap_in_HSE06_eV": 1.16, "stable_charges": [2, 1, 0], "transition_levels": [{"charges": "+2/+1", "above_valence_band_eV": 0.02, "below_conduction_band_eV": 1.14}, {"charges": "+1/0", "above_valence_band_eV": 0.87, "below_conduction_band_eV": 0.29}], "formation_energy_with_fermi_level_at_valence_band_top_eV": {"+2": 0.89, "+1": 0.91, "0": 1.78, "-1": 3.02}, "formation_energy_with_fermi_level_in_mid_gap_eV": 1.49, "growth_for_these_energies": {"favours_the_defect": "most", "chemical_potentials_from_elements_at_0_K_eV": {"Co": 0.0}, "in_equilibrium_with": ["elemental Co"]}, "unpaired_electrons": {"+2": 3, "+1": 2, "0": 1}, "capture_of_a_carrier": {"charge_before": 0, "captures": "hole", "zero_phonon_line_eV": 0.87, "relaxation_energy_eV": 0.59, "mean_phonon_energy_meV": null, "huang_rhys_factor": null, "classical_barrier_to_nonradiative_capture_eV": null, "emission_peak_if_radiative_eV": null, "emission_width_at_300_K_eV": null}}, "bader_charges": {"method": "Bader's partition of r²SCAN+rVV10's density in our DFT code, on VASP's structures and spins, in units of e. They are usually much smaller than formal charges.", "by_the_cell's_charge": {"+2": {"guest": 0.76, "nearest_neighbours": [{"element": "In", "count": 1, "mean_charge": 0.65, "in_the_perfect_crystal": 0.77}, {"element": "Se", "count": 4, "mean_charge": -0.8, "in_the_perfect_crystal": -0.77}]}, "+1": {"guest": 0.62, "nearest_neighbours": [{"element": "In", "count": 1, "mean_charge": 0.71, "in_the_perfect_crystal": 0.77}, {"element": "Se", "count": 6, "mean_charge": -0.8, "in_the_perfect_crystal": -0.77}]}, "0": {"guest": -0.2, "nearest_neighbours": [{"element": "In", "count": 6, "mean_charge": 0.77, "in_the_perfect_crystal": 0.77}, {"element": "Se", "count": 2, "mean_charge": -0.7, "in_the_perfect_crystal": -0.77}]}}}, "second_code": {"method": "Our DFT code repeated the stable states in r²SCAN+rVV10 as single points on VASP's structures and spins, with its own PAW files and its own energies of the elements. It then searched each for a lower electronic state, with the spin free and the atoms held. The structures, the band edges, any change in a larger supercell and any hydrogen-like estimate are taken from the first calculation, so those aren't checked.", "levels_above_valence_band": {"(+2/+1)": {"VASP_eV": 0.02, "dft_eV": 0.02, "difference_as_percent_of_the_gap": 0.3}, "(+1/0)": {"VASP_eV": 0.87, "dft_eV": 0.91, "difference_as_percent_of_the_gap": 3.4}}, "formation_energy_from_the_elements_in_mid_gap": {"VASP_eV": 1.54, "dft_eV": 1.49, "difference_as_percent": -3.3}, "search_by_charge": {"+2": "It found no state more than 0.05 eV lower.", "+1": "It found no state more than 0.05 eV lower.", "0": "It found no state more than 0.05 eV lower."}}}, "HSE06": {"method": {"name": "HSE06 supercell at one k-point, with the atoms relaxed from where r²SCAN+rVV10 left them after a search in PBEsol, and corrected for its size, with r²SCAN+rVV10's changes of energy in a larger supercell of 128 atoms", "program": "Our DFT code, after the semilocal runs in VASP 6.6.1, with our own scripts for the search, the relaxations and the size correction", "known_error": "As it's run here, against 9 measured levels of interstitials (all in Si or Ge), this method was 0.13 eV off on average, or 12% of the gap (28% at worst), where guessing mid-gap is 26% off. Any that it didn't find in the gap (2) count as at its edge. That missed our pass mark, since it lacked over a fifth of the levels. It gave no value for 1 more. The tests of the method as it's run here weren't blind: the calculation, and our rules for which values count, were refined after results on those cases had been seen, though nothing was fitted to them."}, "values": {"host_band_gap_eV": 1.15, "stable_charges": [2, 1, 0], "further_charges_may_be_stable": true, "transition_levels": [{"charges": "+2/+1", "above_valence_band_eV": 0.06, "below_conduction_band_eV": 1.08}, {"charges": "+1/0", "above_valence_band_eV": null, "below_conduction_band_eV": null}]}}, "DD-RSH-CAM": {"method": {"name": "DD-RSH-CAM supercell at one k-point, with the atoms relaxed from where r²SCAN+rVV10 left them after a search in PBEsol, and also from where the other hybrid did, and corrected for its size, with r²SCAN+rVV10's changes of energy in a larger supercell of 128 atoms", "program": "Our DFT code, after the semilocal runs in VASP 6.6.1, with our own scripts for the search, the relaxations and the size correction", "known_error": "As it's run here, against 9 measured levels of interstitials (all in Si or Ge), this method was 0.23 eV off on average, or 20% of the gap (54% at worst), and mostly too high, where guessing mid-gap is 26% off. Any that it didn't find in the gap (2) count as at its edge. That missed our pass mark, since it lacked over a fifth of the levels. It gave no value for 1 more. The tests of the method as it's run here weren't blind: the calculation, and our rules for which values count, were refined after results on those cases had been seen, though nothing was fitted to them."}, "values": {"host_band_gap_eV": 1.45, "stable_charges": [2, 1, 0], "further_charges_may_be_stable": true, "transition_levels": [{"charges": "+2/+1", "above_valence_band_eV": 1.05, "below_conduction_band_eV": 0.39}, {"charges": "+1/0", "above_valence_band_eV": null, "below_conduction_band_eV": null}]}}}, "formation_energy_from_the_elements_in_mid_gap": {"about": "The guest comes from its element at 0 K, and any atom that it replaces returns to its own, so no compound limits their chemical potentials. The Fermi level is in the middle of HSE06's gap, and each method has its own lowest charge there. The elements have r²SCAN's structures and magnetic orders in each method, but for weak moments and moves worth under 0.05 eV, and any change that r²SCAN found in a larger supercell is added in each. Unless it's noted otherwise, the r²SCAN and rev-vdW-DF2 values are VASP's, shifted by our DFT code's difference from it on single points in r²SCAN. The HSE06 value comes from the same code and supercells as its levels, with no dispersion forces. The rev-vdW-DF2 value comes from single points in VASP on r²SCAN's structures and spins, at each charge within 0.5 eV of the lowest in r²SCAN. HSE06's and rev-vdW-DF2's formation energies haven't been checked against measurements. The charge in mid-gap is +1 in r²SCAN+rVV10, 0 in rev-vdW-DF2.", "r²SCAN+rVV10": {"program": "VASP, shifted towards our DFT code", "charge": 1, "energy_eV": 1.49}, "HSE06": {"no_value": "It isn't settled in this method."}, "rev-vdW-DF2": {"program": "VASP, shifted towards our DFT code", "charge": 0, "energy_eV": 1.7}, "agreement": {"on_the_sign": "they agree", "spread_eV": 0.21, "spread_as_percent_of_the_mean_size": 13}}, "explaining_quantities": {"about": "These are for the first supercell, and the charges that came out stable, except those whose energy is only an estimate. Each functional relaxes from the last one's structure, and stops once it's predicted to gain under 8 meV more (16 in r²SCAN, after its first step), so distances may be a few hundredths of an Å off its own minimum, or still the last one's. One k-point can split bonds that should be equal, by as much as 6% for a soft centre in a narrow gap, and so a splitting of that size doesn't show a real distortion. A guest's move off its site may be false too. Orbitals are Kohn–Sham ones at the supercell's one k-point, which misses the band edges, and count from that functional's own valence-band top with no correction for the cell's charge, so they aren't transition levels. The nearest atoms needn't all be bonded.", "host_band_edges_on_r²SCAN+rVV10's_structure_with_the_mean_potentials_aligned": {"r²SCAN+rVV10": {"valence_band_top_eV": 0.0, "conduction_band_bottom_eV": 0.79}, "HSE06": {"valence_band_top_eV": -0.2, "conduction_band_bottom_eV": 0.96}}, "host_static_permittivity_in_r²SCAN_principal_values": [7.6, 10.7, 10.7], "r²SCAN+rVV10": {"moments_and_shares": "within VASP's atomic spheres", "by_charge": {"+2": {"nearest_atoms_Å": {"Se": [2.36, 2.43, 2.44, 2.45], "In": [2.74]}, "largest_move_of_a_host_atom_Å": 0.46, "the_cell's_moment_μB": 3, "moment_on_the_guest_μB": 2.25, "highest_filled_orbital": {"eV": -0.19, "percent_on_the_guest": 3}, "lowest_empty_orbital": {"eV": 0.34, "percent_on_the_guest": 58}}, "+1": {"nearest_atoms_Å": {"Se": [2.56, 2.63, 2.64, 2.68, 2.74, 2.89], "In": [2.95]}, "largest_move_of_a_host_atom_Å": 0.26, "the_cell's_moment_μB": 2, "moment_on_the_guest_μB": 1.85, "highest_filled_orbital": {"eV": 0.16, "percent_on_the_guest": 86}, "lowest_empty_orbital": {"eV": 1.35, "percent_on_the_guest": 10}}, "0": {"no_atom_moved_in_this_functional": true, "nearest_atoms_Å": {"In": [2.63, 2.63, 2.63, 2.63, 2.64, 2.64], "Se": [2.91, 2.92]}, "largest_move_of_a_host_atom_Å": 0.25, "the_cell's_moment_μB": 1, "moment_on_the_guest_μB": 1.17, "highest_filled_orbital": {"eV": 0.24, "percent_on_the_guest": 84}, "lowest_empty_orbital": {"eV": 1.48, "percent_on_the_guest": 35}}}}, "HSE06": {"moments_and_shares": "Hirshfeld's and Voronoi's, in our DFT code", "by_charge": {"+2": {"nearest_atoms_Å": {"Se": [2.39, 2.5, 2.5, 2.51], "In": [2.87]}, "largest_move_of_a_host_atom_Å": 0.51, "the_cell's_moment_μB": 3, "moment_on_the_guest_μB": 2.56, "highest_filled_orbital": {"eV": -0.23, "percent_on_the_guest": 1}, "lowest_empty_orbital": {"eV": 1.26, "percent_on_the_guest": 62}}, "+1": {"nearest_atoms_Å": {"Se": [2.6, 2.67, 2.69, 2.73, 2.77, 2.93], "In": [2.95]}, "largest_move_of_a_host_atom_Å": 0.25, "the_cell's_moment_μB": 2, "moment_on_the_guest_μB": 1.88, "highest_filled_orbital": {"eV": -0.18, "percent_on_the_guest": 9}, "lowest_empty_orbital": {"eV": 1.8, "percent_on_the_guest": 9}}}}, "DD-RSH-CAM": {"moments_and_shares": "Hirshfeld's and Voronoi's, in our DFT code", "by_charge": {"+2": {"nearest_atoms_Å": {"Se": [2.43, 2.55, 2.55, 2.55], "In": [2.94]}, "largest_move_of_a_host_atom_Å": 0.54, "the_cell's_moment_μB": 3, "moment_on_the_guest_μB": 2.82, "highest_filled_orbital": {"eV": -0.27, "percent_on_the_guest": 1}, "lowest_empty_orbital": {"eV": 2.12, "percent_on_the_guest": 7}}, "+1": {"nearest_atoms_Å": {"Se": [2.64, 2.72, 2.73, 2.78, 2.8, 2.94], "In": [2.97]}, "largest_move_of_a_host_atom_Å": 0.26, "the_cell's_moment_μB": 2, "moment_on_the_guest_μB": 1.95, "highest_filled_orbital": {"eV": -0.22, "percent_on_the_guest": 1}, "lowest_empty_orbital": {"eV": 2.13, "percent_on_the_guest": 9}}}}}, "structure": {"host": {"relaxed_in": "r²SCAN+rVV10", "relaxed_by": "our DFT code", "cell": {"a": 4.019, "c": 25.252}, "sites": [["In", "3a", 0, 0, 0], ["In", "3a", 0, 0, 0.1103], ["Se", "3a", 0, 0, 0.2832], ["Se", "3a", 0, 0, 0.4938]], "starting_structure": "a calculated one from the Materials Project"}, "defect_in_r²SCAN+rVV10": {"supercell_vectors_Å": [[-8.038, 2.32, -8.417], [-2.01, -8.122, -8.417], [-10.048, 1.16, 8.417]], "the_16_nearest_atoms_from_the_guest_by_charge_Å": {"+2": [["Se", -0.03, -0.02, 2.36], ["Se", -0.01, 2.18, -1.08], ["Se", 1.89, -1.1, -1.09], ["Se", -1.9, -1.11, -1.09], ["In", -0.01, -0.01, -2.74], ["In", 2.11, 1.21, 3.43], ["In", -2.17, 1.21, 3.44], ["In", -0.02, -2.49, 3.43], ["Se", 1.99, 3.46, 2.07], ["Se", 4.0, -0.01, 2.07], ["Se", -2.02, 3.46, 2.07], ["Se", 1.99, -3.48, 2.07], ["Se", -4.04, -0.03, 2.08], ["Se", -2.04, -3.49, 2.09], ["In", 2.06, 3.46, -2.28], ["In", -2.1, 3.45, -2.27]], "+1": [["Se", 0.04, 2.1, 1.46], ["Se", -1.85, -1.22, 1.41], ["Se", -1.83, 0.95, -1.65], ["Se", 1.91, 0.94, -1.63], ["Se", 1.97, -1.24, 1.45], ["Se", 0.07, -2.38, -1.62], ["In", 0.05, -0.13, 2.95], ["In", 0.05, 2.21, -3.05], ["In", -1.95, -1.33, -3.0], ["In", 2.06, -1.32, -3.01], ["In", -2.01, 3.34, 2.68], ["In", -3.96, -0.12, 2.66], ["In", 2.06, 3.35, 2.72], ["Se", 0.07, 4.48, -1.69], ["Se", -4.02, 2.2, 1.43], ["Se", 4.06, 2.17, 1.46]], "0": [["In", 1.9, 1.09, 1.44], ["In", 1.9, 1.1, -1.45], ["In", -0.01, -2.2, 1.44], ["In", -1.91, 1.11, 1.44], ["In", -1.92, 1.09, -1.44], ["In", -0.01, -2.21, -1.44], ["Se", -0.02, -0.01, -2.91], ["Se", -0.01, 0.0, 2.92], ["Se", -4.0, 0.01, 2.64], ["Se", 3.99, 0.01, -2.64], ["Se", -2.03, 3.45, -2.63], ["Se", 1.99, -3.47, 2.64], ["Se", 2.02, 3.45, 2.64], ["Se", 4.01, 0.01, 2.64], ["Se", -2.01, 3.46, 2.64], ["Se", 2.01, 3.46, -2.65]]}}}, "notes": {"on all the methods": ["Charges from +3 to −1 were calculated, in a supercell of 48 atoms whose images lie 11.9 Å apart. There, at one mean-value k-point, away from Γ, VASP relaxed 87 defect structures with PBEsol, and then, with r²SCAN+rVV10, the best at each charge that the defect held. A relaxation stops, often at its first step in the second functional, once it is predicted to gain under 4 meV more in the first or 8 meV in the second (16 after its first step), and that gain is counted. One that runs out of steps may have up to 50 meV left. The size correction (after Kumagai and Oba) uses a static permittivity of 7.6 to 10.7 by axis. Of the structures in PBEsol, 36 began from random places, at charges of +2, +1 and 0, and one of these came to no usable end. Where PBEsol left other forms near the best there, the lowest few were relaxed in r²SCAN+rVV10 too. Last, eleven in PBEsol began from the best structure of a nearby charge, which led to a lower state at a charge of −1. That stage, with its finds carried to nearby charges, lowered the first supercell's own state by 0.45 eV at −1. Since the first supercell's size can decide between close structures, two more of them, at charges of +2 and +1, were relaxed in r²SCAN+rVV10 in a larger one too. No clearly lower state came of that.", "Only its likeliest places and some random ones were calculated, so a lower one may have been missed.", "A guest that takes a host atom's site, and leaves that atom between the others, can count as this defect too, but the search often misses such forms. The values aren't compared with those of the two as separate defects, which may cost less.", "Only the nearest neighbours are listed, so longer bonds may be left out.", "Every value leaves out spin–orbit coupling, which in r²SCAN+rVV10 narrows the host's gap by 0.02 eV (3%).", "The host was relaxed with its symmetry kept. On a coarser k-mesh that both codes took, VASP's gap with the supercell's PAW files differs from our DFT code's in HSE06 by −0.017 eV (−1.5%), and in DD-RSH-CAM by −0.008 eV (−0.5%).", "DD-RSH-CAM's share of exact exchange comes from the electronic permittivity in r²SCAN, and wasn't made self-consistent. Fitted to the screening in the random-phase approximation on r²SCAN's bands, its inverse range is 1.18 Å⁻¹.", "The search can still miss a lower structure. In 91 settled defects of a random sample, twelve further random starting structures at each charge that they held lowered the least energy at some Fermi level by over 0.1 eV in 11, in r²SCAN's first supercell. The median of those falls was 0.4 eV (17% of the gap), and the largest 1.9 eV. Counting unstable charges too, 27 of 424 states fell by over 0.1 eV. This record's values include no such further random structures.", "At a charge of −1, the search's last stage replaced its earlier state, for a gain of under 0.5 eV. That earlier state could still be the lower in a larger supercell or a hybrid.", "These energies rest on one k-point, even in the larger supercell. ", "To scale any error here, 0.1 eV is 8.7% of this crystal's gap in HSE06. The tests and other runs of ours that the methods' notes cite mostly used earlier builds of the programs."], "on r²SCAN+rVV10": ["Aligned by the mean electrostatic potential, HSE06's valence-band top lies 0.20 eV below r²SCAN+rVV10's, and its conduction-band bottom 0.17 eV above r²SCAN+rVV10's, whose gap is 0.79 eV with the supercell's settings. Unless it is said below, a deep level stays put while those edges move, so its depth changes by that edge's shift.", "With r²SCAN+rVV10, VASP also relaxed the states that are stable or nearly so in a larger supercell, of 128 atoms whose images lie 16.1 Å apart, and corrected them likewise. That changed their energies by +0.07 eV at +2, −0.01 eV at +1, +0.01 eV at 0 and +0.04 eV at −1. Relaxations with four k-points were also run there, but one of them didn't finish, moved the far atoms too or let a carrier into a band, so these energies are the one k-point's. The results include those changes, while the structures and the relaxation that follows a capture are the first cell's. Any other charge takes the change of the nearest one that was repeated. Counting from the valence-band top, the first cell alone gave (+2/+1) at 0.10 eV; (+1/0) at 0.84 eV.", "No negative state was found to be stable in the gap (though the crossing (0/−1) lies only 0.09 eV inside the conduction band).", "At a charge of +2, with three unpaired electrons and 83% of the atoms' spin on one Co, it has 4 Se at 2.36 to 2.45 Å and 1 In at 2.74 Å. At a charge of +1, with two unpaired electrons and 95% of the atoms' spin on one Co, it has 6 Se at 2.56 to 2.89 Å and 1 In at 2.95 Å. At a charge of 0, with one unpaired electron and 94% of the atoms' spin on one Co, it has 6 In at 2.63 Å and 2 Se at 2.92 Å.", "At a charge of 0 the defect can capture a hole from the valence-band top, which frees 0.87 eV. The atoms then rearrange, by 36.2 amu^½ Å in mass-weighted distance, and give 0.59 eV to phonons, so the emission peaks at 0.28 eV. Of that relaxation, 0.10 eV is the correction for the cell's size, mostly for the ions' polarisation beyond it. The motion and its forces are only those within the cell. An atom moves by 1.5 Å or more, even to the nearest copy of the final structure. Any error in HSE06's gap passes into these energies. One pair of parabolas doesn't describe so long a move, so the phonons' energy, the Huang–Rhys factor and the barrier can't be trusted. This isn't the light of a transition within Co's own d or f shells, which wasn't calculated. By these energies so much of what the capture frees goes to phonons that it would hardly give light, so its peak and width are only for information. In our tests of an earlier version of this method in GaN, emission peaks were 0.15 to 0.9 eV too low, or 4 to 26% of its gap. This capture's relaxation rests on one k-point in the first supercell, and has no usable check on more. ", "Where Co has a partly filled d or f shell, its levels are less sure, since r²SCAN misplaces such a shell. That near the valence-band top, and at so high a charge, (+2/+1) may not lie in the gap at all, given the error of the correction for the cell's size.", "No formation energy is given at a charge of +3, where the spin that lay lowest in PBEsol had some of its charge in a band, so that the one that was kept may be an excited state.", "The level (+2/+1) lies inside r²SCAN's own valence band, and would leave the gap if it moved with that edge to HSE06's.", "The chemical potentials rest on energies at 0 K in r²SCAN+rVV10, by our DFT code, of the elements, the host and any competing phases, each relaxed within its symmetry and searched for lower magnetic states in small cells. Those phases were picked from lists of known and predicted crystals by earlier calculations and learned potentials' estimates, so one may have been missed. Unmeasured cells that seem to be only the host with a little of the guest weren't counted."], "on HSE06": ["Our DFT code then relaxed the perfect cell and seven of the defect's structures in HSE06, on the same lattice but without dispersion forces. The perfect cell's atoms moved by up to 0.02 Å, which gained 0.04 eV, and the defect's structures were given the same moves beforehand. The valence-band top and the gap of 1.15 eV are HSE06's by our DFT code for the crystal's own cell, whose atoms were relaxed likewise, but on a k-mesh and with its symmetry kept. That narrowed the gap by 0.01 eV.", "At each structure's end our DFT code searched for a lower electronic state, with the net spin free. The atoms were held in that search, so it can miss a state that is lower only once they have moved. At a charge of +3 it found a state 1.88 eV lower, with a net moment of 2.0 μB, which isn't counted, since a carrier is in a band or a wide orbital there, which gains too much by exchange with itself in so small a cell. At a charge of −1 the state that counts is that search's, with opposed moments and no net spin, and lies 0.07 eV below the state with no net spin from which the search began, which is part of its gain on relaxing.", "With r²SCAN+rVV10, VASP also relaxed the states that are stable or nearly so in a larger supercell, of 128 atoms whose images lie 16.1 Å apart, and corrected them likewise. That changed their energies by +0.07 eV at +2, −0.01 eV at +1, +0.01 eV at 0 and +0.04 eV at −1. Relaxations with four k-points were also run there, but one of them didn't finish, moved the far atoms too or let a carrier into a band, so these energies are the one k-point's. HSE06 wasn't run in that cell, and its energies at those charges are given the same changes. Any other charge takes the change of the nearest one that was repeated.", "As the Fermi level rises through the gap, the defect's charge goes from +2 to +1, then 0. (+2/+1) lies 0.06 eV above the valence-band top and 1.08 eV below the conduction-band bottom. (+1/0) isn't settled: at a charge of 0, a further electron may well be held like the one before it, but this method can't show by how much. It isn't known whether the defect can turn negative.", "Counting from the valence-band top, the study from r²SCAN+rVV10's energies, in HSE06's gap of 1.16 eV on r²SCAN's structure, has (+2/+1) at 0.02 eV; (+1/0) at 0.87 eV.", "At a charge of +2, with three unpaired electrons and 85% of the atoms' spin on one Co, it has 4 Se at 2.39 to 2.51 Å and 1 In at 2.87 Å. At a charge of +1, with two unpaired electrons and 94% of the atoms' spin on one Co, it has 6 Se at 2.60 to 2.93 Å and 1 In at 2.95 Å.", "The defect's own relaxation in HSE06 gained 0.20 eV at +3, 0.06 eV at +2, 0.03 eV at +1, 0.01 eV at 0 and 0.07 eV at −1.", "Where Co has a partly filled d or f shell, its levels are less sure, since its starting structures and spins come from semilocal functionals, and a hybrid too can misplace such a shell. That near the valence-band top, and at so high a charge, (+2/+1) may not lie in the gap at all, given the error of the correction for the cell's size.", "These further numbers aren't settled. By HSE06's own states, at +3, +2, +1, 0 and −1, (+1/0) lies 0.27 eV inside the conduction band."], "on DD-RSH-CAM": ["Our DFT code then relaxed the perfect cell and eight of the defect's structures in DD-RSH-CAM, on the same lattice but without dispersion forces. The perfect cell's atoms moved by up to 0.01 Å, which gained 0.04 eV, and the defect's structures were given the same moves beforehand. The valence-band top and the gap of 1.45 eV are DD-RSH-CAM's by our DFT code for the crystal's own cell, whose atoms were relaxed likewise, but on a k-mesh and with its symmetry kept. That narrowed the gap by 0.03 eV. DD-RSH-CAM's share of exact exchange falls from 100% at short range to 14% at long range, which is the inverse of the crystal's electronic permittivity, and is half way between at 0.4 Å.", "At each structure's end our DFT code searched for a lower electronic state, with the net spin free. The atoms were held in that search, so it can miss a state that is lower only once they have moved. At a charge of −1 the state that counts is that search's, with two unpaired electrons, and lies 2.14 eV below the state with no net spin from which the search began, which is part of its gain on relaxing.", "At a charge of 0 the defect was also relaxed from the structure and spin that it has in HSE06, which gave no clearly lower state that it holds tightly.", "With r²SCAN+rVV10, VASP also relaxed the states that are stable or nearly so in a larger supercell, of 128 atoms whose images lie 16.1 Å apart, and corrected them likewise. That changed their energies by +0.07 eV at +2, −0.01 eV at +1, +0.01 eV at 0 and +0.04 eV at −1. Relaxations with four k-points were also run there, but one of them didn't finish, moved the far atoms too or let a carrier into a band, so these energies are the one k-point's. DD-RSH-CAM wasn't run in that cell, and its energies at those charges are given the same changes. Any other charge takes the change of the nearest one that was repeated.", "It isn't known whether the defect can turn negative.", "Counting from the valence-band top, the study from r²SCAN+rVV10's energies, in HSE06's gap of 1.2 eV, has (+2/+1) at 0.02 eV; (+1/0) at 0.87 eV. That puts (+2/+1) 1.14 eV and (+1/0) 0.29 eV below HSE06's conduction-band bottom.", "At a charge of +2, with three unpaired electrons and 94% of the atoms' spin on one Co, it has 4 Se at 2.43 to 2.55 Å and 1 In at 2.94 Å. At a charge of +1, with two unpaired electrons and 97% of the atoms' spin on one Co, it has 6 Se at 2.64 to 2.94 Å and 1 In at 2.97 Å.", "In DD-RSH-CAM some of the charge is in a band at a charge of +3, so that state is left out.", "The defect's own relaxation in DD-RSH-CAM gained 0.21 eV at +2, 0.09 eV at +1, 0.35 eV at 0 and 2.53 eV at −1.", "The atoms then rearrange, by 19.7 amu^½ Å in mass-weighted distance, and give 0.19 eV to phonons, so the emission peaks at 0.86 eV. Of that relaxation, 0.09 eV is the correction for the cell's size, mostly for the ions' polarisation beyond it. The motion and its forces are only those within the cell. An atom moves by 1.5 Å or more, even to the nearest copy of the final structure. Any error in DD-RSH-CAM's gap passes into these energies. So this capture's relaxation probably includes a step from one well to another, which one pair of parabolas doesn't describe, and no phonon energy, Huang–Rhys factor, barrier or width is given. This isn't the light of a transition within Co's own d or f shells, which wasn't calculated. This hybrid's light, as it's calculated here, wasn't checked against measurement. This capture's relaxation rests on one k-point in the first supercell, and has no usable check on more. ", "Where Co has a partly filled d or f shell, its levels are less sure, since its starting structures and spins come from semilocal functionals, and a hybrid too can misplace such a shell.", "These further numbers aren't settled. By DD-RSH-CAM's own states, at +3, +2, +1, 0 and −1, (+1/0) lies 0.81 eV inside the conduction band."]}, "run_times": ["HSE06 single point, with a search for lower states, in our DFT code (48 atoms): 1,080 s on 8 vCPUs (Intel Xeon).", "HSE06 relaxation, with a search for lower states, in our DFT code, 8 runs (48 to 49 atoms): 615 to 4,547 s each on 8 vCPUs (AMD EPYC, Intel Xeon).", "HSE06 band edges of the host in our DFT code, 2 runs (4 atoms): 15 to 27 s each on 16 vCPUs (AMD EPYC, Intel Xeon).", "HSE06 relaxation of the host's own cell in our DFT code (4 atoms): 19 s on 8 vCPUs (Intel Xeon).", "DD-RSH-CAM single point, with a search for lower states, in our DFT code, 2 runs (48 to 49 atoms): 821 to 1,632 s each on 8 vCPUs (AMD EPYC, Intel Xeon).", "DD-RSH-CAM relaxation, with a search for lower states, in our DFT code, 11 runs (48 to 49 atoms): 486 to 16,205 s each on 8 vCPUs (AMD EPYC, Intel Xeon).", "DD-RSH-CAM band edges of the host in our DFT code, 2 runs (4 atoms): 19 to 27 s each on 16 vCPUs (AMD EPYC).", "DD-RSH-CAM relaxation of the host's own cell in our DFT code (4 atoms): 23 s on 8 vCPUs (Intel Xeon).", "HSE06 single point of a reference in our DFT code (2 atoms): 239 s on 8 vCPUs (AMD EPYC).", "r²SCAN+rVV10 single point, with a search for lower states, in our DFT code, 4 runs (48 to 49 atoms): 58 to 100 s each on 8 vCPUs (AMD EPYC).", "r²SCAN+rVV10 single point of a reference in our DFT code (2 atoms): 22 s on 8 vCPUs (AMD EPYC)."]}